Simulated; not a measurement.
{"material": "amorphous SiO₂/largely crystalline HfO₂ with an oxide layer of 50% La and 50% Ta", "family": "dipole layers between amorphous silica and largely crystalline hafnia", "design": {"dopant": "La", "codopant": "Ta", "share": 50}, "added_cations_1e14_per_cm2": {"La": 3.63, "Ta": 3.63}, "method": "Learned potentials made this structure. NEP89 quenched the two films, and PET-MAD relaxed them, and then, with every mass set to 25 u, melted the middle of the stack at 5000 K, held it at 3200 K for 4.5 ps, cooled it to 1400 K in 9 ps and then to 100 K, and relaxed it. r²SCAN at 500 eV (PAW, Γ point, dipole correction) then relaxed it for up to 12 steps, towards 0.12 eV/Å. Atoms tagged 0 stayed where the potentials put them, and those tagged 2 moved as one body. The undoped stacks' and crystalline oxides' values were calculated beforehand in the DFT code, with the same PAW files. A threshold shift is the vacuum step of a blank, which is the same stack with a layer of HfO₂, less this stack's.", "check_against_measurements": "This method missed its check: for six elements, differences between mean shifts were 0.32 V off, where 0.25 was allowed and predicting no change gives 0.44. That supports a large change's direction, and not its size. The other quantities are unchecked.", "limits": "There is no silicon channel, gate metal or fixed charge, and the layer was put at the interface by hand. The potentials have no explicit long-range electrostatics. PET-MAD's energies favour large dipoles more than r²SCAN's do, so it probably exaggerates differences between layers. The slab's free faces can set its gap. The melt's height is fixed by an assumed volume for each oxide, which the added thickness mostly repeats.", "note": "This is one small glass. Its step scatters from glass to glass by 0.6 to 1.2 V, depending on the layer, so only the mean of many is a prediction. A state's shares are as the DFT code divides it among the atoms, and another division would give other shares.", "zero_of_the_shifts": "The blank only adds HfO₂ to HfO₂, which should shift nothing, yet its vacuum step lies 0.26 ± 0.05 V from that of the stack with no layer, for an unknown cause. So the zero of these shifts is unsure by about that much, and those from the blank were mostly more negative than the measured ones.", "threshold_shift_of_all_cells_V": {"mean": -0.384, "standard_error": 0.066, "cells": 128, "mean_from_the_stack_with_no_layer": -0.119}, "r2SCAN": {"vacuum_step_hafnia_less_silica_eV": 0.154, "slab_gap_eV": 3.326, "highest_filled_state_shares": {"O": 0.96, "Si": 0.0, "Hf": 0.04, "Ta": 0.0, "La": 0.0}, "lowest_empty_state_shares": {"O": 0.35, "Si": 0.0, "Hf": 0.12, "Ta": 0.47, "La": 0.06}, "threshold_shift_V": -0.901, "largest_force_left_eV_per_angstrom": 1.423, "dopants": {"La": {"effective_coordination_number": 5.45, "oxygen_bond_angstrom": 2.445, "share_of_its_oxygens_on_Si": 0.3, "share_of_its_oxygens_on_Hf": 0.55}, "Ta": {"effective_coordination_number": 4.93, "oxygen_bond_angstrom": 1.937, "share_of_its_oxygens_on_Si": 0.11, "share_of_its_oxygens_on_Hf": 0.61}}, "Si_O_Si_bridges": 44, "oxygens_on_one_Si": 8, "O_O_bonds": 0}, "structure_from_the_learned_potentials": {"cell_angstrom": [10.5, 10.5, 30.0], "elements": "O Si Si O Si Si O O O O O O O O Si Si O Si O O Si O Si O O O O O O O O O Si Si Si Si O Si O O O O O O O O O Si Si Si O O Si O Si Si Si O O Si O Si O O O O O O O O Si O O O O Hf O Hf Hf O O Hf O O Hf O O O O O O O O O Hf O O O O Hf Hf O Hf Hf Hf O O Hf O Hf O O Hf Hf Hf O Hf O Hf Hf O Hf O O O O O O O O O O O O Hf O O Hf O O Hf Hf O O O O O Ta O O O O O O O O La Ta Ta La O O O O La O La Ta", "tags": "001111010100100111101010100001111000001110011111100001000101111000001001212112212111211222221112121212211222212222211212111111122121111222211212111111111111111111111111", "positions_angstrom": [[3.792, 8.636, 7.832], [7.759, 6.128, 6.099], [9.481, 0.914, 9.553], [6.356, 9.169, 12.037], [0.376, 8.6, 9.217], [2.235, 9.432, 11.301], [2.529, 9.743, 5.903], [3.986, 5.275, 10.011], [0.84, 8.974, 7.706], [9.806, 7.318, 9.266], [9.82, 1.981, 8.234], [0.315, 0.647, 6.214], [1.219, 9.863, 12.442], [5.934, 2.507, 5.808], [5.158, 8.145, 8.573], [7.015, 10.485, 11.282], [8.088, 0.084, 10.018], [3.158, 1.182, 9.283], [4.405, 8.024, 14.829], [5.305, 6.587, 8.191], [3.008, 3.033, 11.814], [7.894, 6.068, 7.71], [4.901, 5.321, 11.365], [7.062, 10.428, 5.763], [6.787, 2.978, 9.759], [6.581, 5.103, 5.651], [7.075, 1.338, 7.96], [5.059, 8.904, 5.525], [7.426, 7.683, 5.69], [3.549, 8.918, 12.2], [4.783, 6.746, 12.12], [5.803, 0.775, 10.58], [7.498, 4.125, 10.612], [0.003, 4.905, 6.238], [1.467, 10.311, 6.987], [2.9, 5.617, 6.032], [6.392, 8.9, 7.83], [5.436, 4.038, 6.116], [5.221, 10.5, 15.554], [5.037, 8.387, 10.11], [9.742, 1.858, 10.857], [0.161, 3.307, 6.084], [8.515, 2.015, 5.912], [6.429, 5.274, 10.829], [3.181, 1.917, 12.949], [1.522, 8.25, 10.335], [3.001, 2.492, 10.237], [8.85, 2.027, 12.208], [6.07, 1.618, 9.198], [7.073, 1.446, 6.342], [10.377, 5.223, 7.836], [4.625, 1.343, 8.54], [3.629, 8.592, 6.196], [8.8, 4.925, 9.963], [6.535, 8.962, 6.191], [9.963, 1.967, 6.614], [4.356, 5.309, 8.456], [4.405, 3.978, 12.117], [9.2, 5.596, 5.516], [5.502, 8.915, 15.695], [2.94, 10.44, 10.271], [4.974, 8.302, 11.71], [10.418, 10.111, 9.623], [1.372, 5.433, 5.564], [4.016, 4.548, 5.445], [2.956, 5.472, 7.657], [5.168, 4.098, 7.731], [2.117, 0.875, 8.061], [8.159, 3.501, 11.971], [3.246, 7.139, 5.624], [9.157, 5.873, 8.689], [9.723, 2.073, 13.551], [4.404, 7.511, 24.555], [0.498, 5.242, 16.842], [0.907, 10.325, 24.51], [4.433, 0.249, 17.539], [4.504, 8.966, 20.854], [0.906, 3.705, 23.02], [4.407, 8.957, 23.033], [0.158, 0.07, 15.91], [6.158, 5.12, 22.539], [1.789, 6.412, 17.963], [3.516, 4.672, 14.815], [8.245, 6.461, 20.42], [4.405, 3.704, 23.023], [8.257, 0.762, 16.187], [5.847, 7.076, 19.471], [6.158, 10.37, 22.549], [0.905, 5.071, 24.495], [7.904, 10.325, 24.51], [7.908, 5.072, 24.496], [2.656, 5.119, 22.54], [1.954, 4.308, 18.606], [0.963, 2.604, 15.893], [2.625, 8.735, 20.17], [7.903, 2.267, 24.551], [9.516, 3.697, 18.838], [7.903, 7.512, 24.554], [8.32, 6.144, 16.306], [6.155, 6.367, 24.125], [6.651, 6.727, 17.554], [4.404, 2.265, 24.554], [0.906, 8.959, 23.036], [1.281, 10.358, 17.768], [8.729, 9.33, 16.614], [2.656, 2.59, 22.738], [9.656, 7.844, 22.744], [7.906, 8.958, 23.034], [9.654, 10.371, 22.554], [6.402, 5.326, 20.422], [6.155, 7.844, 22.742], [2.655, 10.371, 22.551], [9.655, 6.366, 24.126], [9.654, 1.124, 24.134], [2.655, 6.367, 24.125], [0.748, 8.84, 20.831], [9.586, 4.924, 20.416], [0.906, 2.267, 24.55], [9.495, 8.169, 19.848], [6.155, 1.12, 24.132], [2.712, 10.401, 16.366], [6.262, 9.062, 19.849], [6.67, 4.863, 18.422], [2.985, 10.451, 19.028], [0.902, 4.048, 20.96], [0.816, 1.687, 18.386], [7.955, 9.082, 20.843], [9.655, 2.592, 22.74], [4.41, 10.323, 24.507], [7.822, 3.931, 20.87], [4.407, 5.071, 24.496], [1.817, 8.393, 18.294], [0.035, 6.459, 19.302], [9.933, 9.53, 18.321], [10.338, 6.329, 15.311], [9.656, 5.119, 22.538], [6.154, 2.592, 22.739], [7.904, 3.706, 23.021], [2.656, 7.845, 22.743], [4.577, 4.204, 20.743], [2.71, 4.781, 20.456], [2.656, 1.122, 24.133], [3.739, 5.945, 17.48], [0.906, 7.511, 24.554], [1.716, 3.993, 11.953], [0.758, 6.799, 13.559], [4.812, 2.134, 17.143], [7.458, 5.048, 14.862], [5.816, 5.941, 15.861], [9.159, 3.115, 16.517], [7.85, 8.269, 18.258], [2.735, 6.665, 19.933], [2.024, 7.014, 15.893], [9.351, 4.964, 14.182], [7.072, 8.541, 15.634], [5.15, 8.559, 17.296], [4.454, 2.474, 14.77], [0.468, 3.396, 17.688], [3.875, 6.226, 15.656], [1.816, 9.064, 14.476], [6.106, 0.223, 18.751], [9.999, 8.242, 15.569], [6.873, 5.746, 13.376], [7.741, 0.866, 12.441], [7.083, 2.607, 17.662], [6.676, 3.347, 15.227], [0.059, 5.335, 12.108], [9.84, 1.737, 15.42]]}, "structure_after_r2SCAN": {"cell_angstrom": [10.5, 10.5, 30.0], "elements": "O Si Si O Si Si O O O O O O O O Si Si O Si O O Si O Si O O O O O O O O O Si Si Si Si O Si O O O O O O O O O Si Si Si O O Si O Si Si Si O O Si O Si O O O O O O O O Si O O O O Hf O Hf Hf O O Hf O O Hf O O O O O O O O O Hf O O O O Hf Hf O Hf Hf Hf O O Hf O Hf O O Hf Hf Hf O Hf O Hf Hf O Hf O O O O O O O O O O O O Hf O O Hf O O Hf Hf O O O O O Ta O O O O O O O O La Ta Ta La O O O O La O La Ta", "tags": "001111010100100111101010100001111000001110011111100001000101111000001001212112212111211222221112121212211222212222211212111111122121111222211212111111111111111111111111", "positions_angstrom": [[3.792, 8.636, 7.832], [7.759, 6.128, 6.099], [9.566, 0.943, 9.55], [6.557, 9.216, 11.881], [0.389, 8.598, 9.219], [2.338, 9.381, 11.21], [2.529, 9.743, 5.903], [4.02, 5.319, 10.027], [0.84, 8.974, 7.706], [9.813, 7.321, 9.251], [9.82, 1.981, 8.234], [0.315, 0.647, 6.214], [1.426, 10.104, 12.269], [5.934, 2.507, 5.808], [5.158, 8.145, 8.573], [7.17, 10.58, 11.24], [8.158, 0.159, 9.934], [3.178, 1.138, 9.283], [5.401, 8.786, 14.204], [5.305, 6.587, 8.191], [2.95, 3.02, 11.876], [7.894, 6.068, 7.71], [4.89, 5.355, 11.405], [7.062, 10.428, 5.763], [6.78, 3.077, 9.676], [6.581, 5.103, 5.651], [7.075, 1.338, 7.96], [5.059, 8.904, 5.525], [7.426, 7.683, 5.69], [3.67, 8.931, 12.137], [4.978, 6.766, 12.254], [5.911, 0.899, 10.625], [7.514, 4.142, 10.623], [0.003, 4.905, 6.238], [1.467, 10.311, 6.987], [2.9, 5.617, 6.032], [6.392, 8.9, 7.83], [5.436, 4.038, 6.116], [6.025, 11.278, 15.037], [5.096, 8.272, 10.133], [9.858, 1.922, 10.802], [0.161, 3.307, 6.084], [8.515, 2.015, 5.912], [6.434, 5.248, 10.968], [3.198, 1.973, 13.09], [1.548, 8.216, 10.309], [3.005, 2.374, 10.33], [9.03, 2.102, 12.188], [6.078, 1.679, 9.192], [7.073, 1.446, 6.342], [10.377, 5.223, 7.836], [4.625, 1.343, 8.54], [3.629, 8.592, 6.196], [8.786, 4.93, 9.936], [6.535, 8.962, 6.191], [9.963, 1.967, 6.614], [4.356, 5.309, 8.456], [4.36, 4.008, 12.148], [9.2, 5.596, 5.516], [6.458, 9.723, 15.099], [3.099, 10.29, 10.121], [5.15, 8.341, 11.76], [10.477, 10.115, 9.636], [1.372, 5.433, 5.564], [4.016, 4.548, 5.445], [2.956, 5.472, 7.657], [5.168, 4.098, 7.731], [2.117, 0.875, 8.061], [8.155, 3.469, 11.944], [3.246, 7.139, 5.624], [9.157, 5.873, 8.689], [10.028, 2.364, 13.401], [5.508, 8.567, 24.223], [1.504, 6.12, 16.522], [2.01, 11.381, 24.178], [5.405, 0.898, 17.165], [5.544, 9.936, 20.544], [2.01, 4.762, 22.688], [5.51, 10.013, 22.701], [0.988, 0.998, 15.687], [7.262, 6.176, 22.206], [2.818, 7.345, 17.563], [4.4, 5.349, 14.656], [9.281, 7.473, 20.082], [5.509, 4.761, 22.69], [9.094, 1.628, 16.016], [6.823, 8.034, 19.112], [7.262, 11.426, 22.216], [2.009, 6.127, 24.163], [9.007, 11.381, 24.177], [9.012, 6.128, 24.163], [3.76, 6.175, 22.207], [3.049, 5.246, 18.246], [1.833, 3.473, 15.593], [3.683, 9.61, 19.834], [9.007, 3.323, 24.219], [10.669, 4.678, 18.645], [9.007, 8.568, 24.222], [9.184, 6.947, 15.897], [7.259, 7.423, 23.793], [7.5, 7.627, 17.148], [5.508, 3.321, 24.221], [2.01, 10.015, 22.703], [2.227, 11.316, 17.515], [9.66, 10.192, 16.296], [3.76, 3.647, 22.406], [10.76, 8.9, 22.411], [9.01, 10.014, 22.702], [10.758, 11.427, 22.221], [7.477, 6.296, 20.082], [7.259, 8.9, 22.41], [3.759, 11.428, 22.219], [10.759, 7.422, 23.793], [10.758, 2.18, 23.802], [3.759, 7.423, 23.793], [1.823, 9.819, 20.482], [10.674, 5.953, 20.121], [2.01, 3.323, 24.218], [10.568, 9.137, 19.529], [7.259, 2.176, 23.8], [3.598, 11.476, 16.042], [7.327, 9.948, 19.632], [7.607, 5.788, 18.061], [4.025, 11.286, 18.666], [1.996, 5.082, 20.644], [1.936, 2.627, 18.19], [9.071, 10.104, 20.51], [10.758, 3.648, 22.407], [5.514, 11.379, 24.175], [8.901, 4.951, 20.543], [5.51, 6.127, 24.163], [2.82, 9.315, 17.911], [1.103, 7.437, 18.956], [10.886, 10.47, 18.015], [11.131, 7.071, 15.021], [10.76, 6.175, 22.206], [7.258, 3.648, 22.407], [9.008, 4.762, 22.688], [3.76, 8.901, 22.411], [5.672, 5.184, 20.428], [3.795, 5.723, 20.104], [3.759, 2.178, 23.801], [4.788, 6.928, 17.031], [2.01, 8.567, 24.222], [1.695, 4.014, 11.935], [1.114, 7.148, 13.137], [5.692, 2.815, 16.823], [8.322, 5.726, 14.56], [6.769, 6.837, 15.324], [10.075, 3.864, 16.548], [8.807, 9.094, 17.852], [3.805, 7.59, 19.53], [2.998, 7.879, 15.404], [10.215, 5.144, 14.349], [8.058, 9.463, 15.144], [6.061, 9.329, 16.687], [4.84, 3.054, 14.657], [1.503, 4.292, 17.422], [4.778, 7.047, 15.181], [2.588, 10.16, 14.212], [7.065, 0.955, 18.373], [10.985, 9.028, 15.373], [8.387, 6.256, 12.787], [7.985, 0.875, 12.41], [7.878, 3.405, 17.413], [7.44, 4.122, 15.007], [0.062, 5.576, 12.046], [10.612, 2.652, 15.209]]}, "run_times": ["melt and quench of 2 cells with the learned potential PET-MAD, 64 runs (168 atoms): 2,310 to 6,753 s each on 4 vCPUs (AMD EPYC, Intel Xeon).", "r²SCAN relaxation, 128 runs (168 atoms): 128 to 709 s each on 16 vCPUs (AMD EPYC, Intel Xeon).", "HSE06 single point, 4 runs (168 atoms): 451 to 754 s each on 16 vCPUs (AMD EPYC)."]}